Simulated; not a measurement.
{"formula": "ZrPd6Au", "space_group": "P4/mmm", "property": "orbital make-up of the electronic states", "method": {"name": "r²SCAN, with Löwdin's projections of the states", "program": "our DFT code", "known_error": "In our tests on 61 crystals, our DFT code and VASP agreed within 0.05 eV on a centre and 1 point on a share nine times in ten, but another choice of orbitals often changes a share by 10 to 60% of itself, and typically moves a centre by 0.1 eV, or by 0.3 for an early metal's d and 0.7 for a metal's p."}, "notes": ["Our DFT code projects the states on free atoms' orbitals, made orthogonal by Löwdin's method, and our own script averages over energy, so counts and shares are approximate.", "A shell's centre is the mean energy of the middle 80% of its filled states, over all its element's atoms, and its marks are the means around their 10% and 90% points. Its count includes its share of the bonds, so a formally empty shell has one too.", "Energies are from the Fermi level, and states are counted down to −12 eV, or −17 for Zr 4d. A shell may have gaps between its marks, so its centre is a mean and needn't be a level. Weight in a distant band can pull a mark far out, and the centre too.", "Densities of states are of both spins, and are converged to about 5%, except beside narrow peaks and in dips. Those at the Fermi level are averaged over about 0.1 eV, so beside a steep edge they take in its tail.", "The rest of the states lies in shells that aren't named, such as most elements' outer s, or in no orbital, as between the atoms. Most metals' empty p shells aren't projected on, so their neighbours' counts and shares take in part of that weight.", "These states are calculated without spin–orbit coupling, which would split Au 5d."], "structure": {"cell": {"a": 5.617, "c": 4.005}, "sites": [["Zr", "1a", 0, 0, 0], ["Pd", "2f", 0, 0.5, 0], ["Pd", "4k", 0.248, 0.248, 0.5], ["Au", "1c", 0.5, 0.5, 0]], "relaxed_in": "r²SCAN", "starting_structure": "a calculated one from the Alexandria database"}, "values": {"filled_shells": {"Zr 4d": {"electrons_per_atom": 2.7, "centre_eV": -3.01, "lower_mark_eV": -4.9, "upper_mark_eV": -0.8}, "Pd 4d": {"electrons_per_atom": 9.3, "centre_eV": -2.6, "lower_mark_eV": -4.7, "upper_mark_eV": -0.8}, "Au 5d": {"electrons_per_atom": 9.7, "centre_eV": -4.11, "lower_mark_eV": -5.4, "upper_mark_eV": -1.4}}, "states_at_the_fermi_level_per_eV_per_atom": 0.52, "mean_states_per_eV_per_atom_in_ranges_from_the_fermi_level": {"−1.5 to 0 eV": 1.37, "−0.3 to 0 eV": 0.85, "0 to 0.3 eV": 0.34, "0 to 1.5 eV": 0.25}, "shares_at_the_fermi_level_percent": {"Pd 4d": 74, "Zr 4d": 6, "Au 5d": 4, "the rest": 16}, "states_at_the_fermi_level_per_eV_per_atom_of_its_element": {"Zr 4d": 0.26, "Pd 4d": 0.52, "Au 5d": 0.16}}, "ground_state": {"method": "r²SCAN", "program": "our DFT code", "energy_above_hull_meV_per_atom": 1, "magnetic_order": "none"}, "notes_on_the_results": {"notes": ["Within 1.5 eV of the Fermi level the density of states, per eV and atom and averaged over about 0.1 eV, is highest (2.00) at the lower end of that range. Within 1.5 eV of the Fermi level it is lowest (0.15) at +1.05 eV."]}, "run_times": {"this_property": ["Our DFT code, r²SCAN single point with density of states (8 atoms, 441 k-points, 2,304-point k-mesh for the density of states): 14 s on 16 vCPUs (AMD EPYC)."]}}